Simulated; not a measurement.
{"formula": "VPd5", "space_group": "Cmmm", "property": "altermagnetism and spin splitting", "method": {"name": "r²SCAN", "program": "dft", "known_error": "Its classing of a given order agreed with a second analysis for all 137 antiferromagnets in our tests, so it is as sure as the calculated order and structure."}, "notes": ["In the calculated order, spins are opposed in all of the V–V pairs at 3.88 Å and in none at 5.49 Å. The real crystal's pattern can be another.", "The remaining notes are on the crystal's structure and ground state.", "r²SCAN can give a metal moments that are too large, or that the real one lacks, and can choose the wrong order."], "structure": {"cell": {"a": 3.878, "b": 11.662, "c": 3.89}, "sites": [["V", "2a", 0, 0, 0], ["Pd", "2c", 0.5, 0, 0.5], ["Pd", "4i", 0, 0.3388, 0], ["Pd", "4j", 0, 0.1638, 0.5]], "relaxed_in": "r²SCAN", "starting_structure": "a calculated one, made by putting other elements into a structure from the Materials Project or the Crystallography Open Database and relaxing it with the learned potential PET-OMat"}, "values": {"is_altermagnet": false, "largest_spin_moment_within_a_sphere_μB": 1.59}, "ground_state": {"method": "r²SCAN", "program": "dft", "energy_above_hull_meV_per_atom": 0, "magnetic_order": "antiferromagnetic"}, "notes_on_the_results": {"notes": ["It isn't an altermagnet, since a translation takes one spin's atoms to the other's, which makes the two spins' bands the same at every k-point. None of the orders that were searched is one."]}}